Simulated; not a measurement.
{"formula": "Mn3O4", "space_group": "I4_1/amd", "property": "how the gap and the moments change with volume and pressure", "method": {"name": "a calculation under pressure, starting from the crystal as relaxed in r²SCAN", "program": "VASP 6.6.1", "run_in": "r²SCAN", "as_run": ["VASP calculated the response to pressure, in r²SCAN."], "in_general": "The crystal is held at 2% less and more volume, or 1% if its gap is narrow, with its shape and atoms relaxed, in the ground state's own method and magnetic order. The gap is that method's own, and not a hybrid's. No slope counts where the two sides differ widely, as when another band edge or spin state takes over. Our DFT code or VASP gives each cell's forces, stress, moments and levels. Our DFT code relaxes the atoms, and our own scripts do so for VASP, whose stress they correct for its cutoff. They also choose the cells and take differences."}, "structure": {"origin_choice": 2, "cell": {"a": 5.748, "c": 9.431}, "sites": [["Mn", "4a", 0, 0.75, 0.125], ["Mn", "8d", 0, 0, 0.5], ["O", "16h", 0, 0.0268, 0.257]], "relaxed_in": "r²SCAN", "starting_structure": "a measured one from the Crystallography Open Database"}, "values": {"gap's_slope_with_the_logarithm_of_the_volume_in_eV": 3.03, "gap's_slope_with_pressure_in_meV_per_GPa": -21.9, "least_direct_gap's_slope_with_the_logarithm_of_the_volume_in_eV": 2.91, "growth_of_the_moments_for_1%_more_volume_in_%": 0.2, "bulk_modulus_under_hydrostatic_pressure_in_GPa": 138}, "notes_on_the_results": {"notes": ["VASP calculated the response to pressure, in r²SCAN.", "Under pressure: with 2% less and more volume (steps of 0.02 in ln V), and the shape and atoms relaxed, in the same magnetic order, the pressure changes by +2.93 and −2.60 GPa, which is a bulk modulus of 138 GPa. Each 1% of volume changes a by 0.22% and c by 0.56%.", "The r²SCAN gap changes by −61 meV when squeezed and by +60 meV when stretched, so dE/d ln V is 3.03 eV and dE/dP is −21.9 meV per GPa.", "The least direct gap changes by −59 meV when squeezed and by +58 meV when stretched, so its dE/d ln V is 2.91 eV and its dE/dP is −21.1 meV per GPa.", "The integral of the spin density's size, which is 1.79 μB per atom, changes by −0.42% when squeezed and by +0.39% when stretched, so d ln m/d ln V is 0.20."]}, "run_times": {"this_calculation": ["The learned potential PET-OMat, finite-difference Hessian to precondition DFT's relaxation, 8 runs (14 atoms): 9 to 13 s each on 4 vCPUs (AMD EPYC), summing to 86 s.", "VASP, r²SCAN relaxation in a fixed cell, 8 runs (14 atoms, 245 k-points, spin-polarised): from 6.5 min (2 steps) to 14 min (3 steps) on 32 vCPUs, summing to 81 min.", "VASP, r²SCAN single point with band energies, 3 runs (14 atoms, 245 k-points, spin-polarised): from 11 min (bands at 78 k-points) to 17 min (bands at 79 k-points) on 16 vCPUs, summing to 44 min.", "Together these used 55 vCPU-hours."]}}